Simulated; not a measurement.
{"formula": "Na6Mn2V4O15", "space_group": "P2/c", "property": "relaxed structure and formation energy", "method": {"name": "r²SCAN+U (U = 1.7 eV on Mn and 1 eV on V)", "program": "dft", "known_error": "On oxides and halides with a U in our tests, it missed measured formation enthalpies by 0.03 eV per atom and volumes by 1% on average. Its competing phases and elements may have used any of our builds. Put on one zero, their energies agreed within 0.13 meV per atom in nine of ten, but about one magnetic run in fifty ended in another state."}, "notes": ["The hull is built from a list of measured and predicted phases of these elements, in the same method. Most of those were relaxed by a learned potential and then loosely by DFT, which in a few left the potential's cell as it was.", "The energies of the metals with a U, and of O₂, F₂ and Cl₂, each have a shift that is fitted to measured formation enthalpies.", "A label such as Na1 counts that element's sites, in the structure's order.", "The formation energy is relative to bcc Na, Mn's fitted energy, V's fitted energy and O₂'s fitted energy.", "In our tests on oxides of divalent Mn or Ni, the gap in r²SCAN with a U was mostly too narrow, by up to 1.8 eV.", "r²SCAN+U can choose the wrong magnetic order, or give one to a crystal that really has none."], "caution": "Some of these results are doubtful; see the notes after them.", "structure": {"cell": {"a": 7.326, "b": 5.507, "c": 17.191, "beta": 90.18}, "sites": [["Na", "2e", 0, 0.2628, 0.25], ["Na", "2f", 0.5, 0.3222, 0.25], ["Na", "4g", 0.0393, 0.2277, 0.5946], ["Na", "4g", 0.5058, 0.2316, 0.9209], ["Mn", "4g", 0.2461, 0.2447, 0.4096], ["V", "4g", 0.239, 0.2295, 0.7705], ["V", "4g", 0.241, 0.2707, 0.0533], ["O", "2e", 0, 0.7507, 0.25], ["O", "4g", 0.0594, 0.2305, 0.1162], ["O", "4g", 0.2123, 0.0763, 0.9764], ["O", "4g", 0.2419, 0.5623, 1.0163], ["O", "4g", 0.2699, 0.5709, 0.3444], ["O", "4g", 0.2768, -0.0625, 0.7977], ["O", "4g", 0.3434, 0.3169, 0.6899], ["O", "4g", 0.4516, 0.2067, 0.0905]], "relaxed_in": "r²SCAN+U (U = 1.7 eV on Mn and 1 eV on V)", "before_relaxation": {"source": "a calculated one from the Materials Project", "space_group": "P2/c", "cell": {"a": 7.472, "b": 5.785, "c": 17.525, "beta": 90.11}, "sites": [["Na", "2e", 0, 0.2302, 0.25], ["Na", "2f", 0.5, 0.2487, 0.25], ["Na", "4g", 0.0407, 0.2891, 0.5816], ["Na", "4g", 0.4977, 0.2664, 0.9219], ["Mn", "4g", 0.2499, 0.2419, 0.4085], ["V", "4g", 0.238, 0.2571, 0.7687], ["V", "4g", 0.2459, 0.2449, 0.0568], ["O", "2e", 0, 0.753, 0.25], ["O", "4g", 0.055, 0.2669, 0.1148], ["O", "4g", 0.229, 0.0003, 0.9981], ["O", "4g", 0.25, 0.4898, 0.9967], ["O", "4g", 0.2704, 0.4993, 0.3237], ["O", "4g", 0.2777, 0.003, 0.8176], ["O", "4g", 0.341, 0.274, 0.6833], ["O", "4g", 0.4494, 0.2321, 0.103]]}}, "values": {"formation_energy_eV_per_atom": -2.324, "energy_above_hull_meV_per_atom": 7, "band_gap_eV": 2.08, "gap_is_direct": true, "least_direct_gap_eV": 2.08, "density_g_per_cm3": 3.31, "volume_Å3_per_atom": 12.84, "magnetic_order": "ferromagnetic", "kind_of_order_is_decided_in_this_method": false, "net_moment_μB_per_formula_unit": 10.0, "dimensions_of_bonding": 3, "is_polar": false, "nearest_neighbours_Å": {"V–O": 1.66, "Mn–O": 2.12, "Na–O": 2.26}, "neighbours": {"Na1 and Na3": "8 O at 2.32 to 3.07 Å [more O from 3.35 Å]", "Na2": "8 O at 2.32 to 2.84 Å", "Na4": "6 O (5 at 2.26 to 2.51 and 1 at 2.95 Å) [4 more O at 3.11 to 3.20 Å]", "Mn": "6 O at 2.12 to 2.28 Å [MnO₆ octahedron, angles 81 to 100°]", "V1 and V2": "4 O at 1.66 to 1.79 Å [VO₄ tetrahedron, angles 104 to 116°]", "O1": "2 V at 1.79 Å (173° apart) and 4 Na (3 at 2.69 and 1 at 2.82 Å)", "O2 and O3": "1 V at 1.71 to 1.73 Å, 1 Mn at 2.12 to 2.28 Å and 3 Na (2 at 2.35 to 2.55 and 1 at 2.92 to 3.01 Å)", "O4 and O6": "1 V at 1.70 to 1.73 Å, 1 Mn at 2.12 to 2.18 Å and 2 Na at 2.32 to 2.45 Å", "O5": "1 V at 1.69 Å, 1 Mn at 2.12 Å (V–O–Mn 159°) and 4 Na (3 at 2.43 to 2.73 and 1 at 3.07 Å)", "O7": "1 V at 1.66 Å and 3 Na (1 at 2.26, 1 at 2.51 and 1 at 2.80 Å)", "O8": "1 V at 1.71 Å, 1 Mn at 2.22 Å and 3 Na (1 at 2.44, 1 at 2.84 and 1 at 2.95 Å)"}, "shortest_distances_of_other_pairs_Å": {"Na–V": 3.0, "Na–Mn": 3.25, "Na–Na": 3.34, "Mn–V": 3.54, "V–V": 3.57}, "lowest_mixture_of_other_formulas": [{"formula": "NaMnVO4", "space_group": "Pnma", "share_of_atoms": 0.518, "formation_energy_eV_per_atom": -2.327}, {"formula": "Na4V2O7", "space_group": "C2/c", "share_of_atoms": 0.481, "formation_energy_eV_per_atom": -2.334, "structure_is_from": "the Materials Project"}], "energy_above_that_mixture_meV_per_atom": 7}, "notes_on_the_results": {"notes": ["DFT reaches this structure both by itself and after a learned potential has taken the relaxation's first steps. No distortion of lower symmetry was looked for, except any that an order of spins or orbitals brings, so the crystal may be unstable against one.", "The lowest orders that were compared lie within 1 meV per magnetic atom of each other, so in this method the crystal would order only below about 10 K, if at all, unless other pairs of spins couple more strongly.", "The crystal's relaxation moved far from the starting structure.", "Through its 6 to 8 O, each Na shares faces with 0 to 2 Na and 0 to 2 Mn, edges with 4 Na, 0 to 3 Mn and 1 to 4 V, and corners with 4 to 8 Na, 0 to 1 Mn and 1 to 4 V. Through its 6 O, Mn shares faces with 2 Na, edges with 5 Na, and corners with 1 Na and 6 V. Through its 4 O, V1 shares edges with 5 Na, and corners with 3 Na, 2 Mn and 1 V (V–O–V 173°). Through its 4 O, V2 shares edges with 3 Na, and corners with 5 Na and 4 Mn.", "The magnetic order is undecided, since the lowest states are too close to rank with confidence.", "Occupations of the d shells' natural orbitals, out of 1 for each spin, with U = 1.7 eV on Mn and 1 eV on V: Mn, majority 0.99 × 3, 0.98, 0.96 and minority 0.10, 0.08, 0.03 × 3; V1, majority 0.38 × 2, 0.32, 0.31, 0.30 and minority 0.37, 0.36, 0.31, 0.29, 0.28; V2, majority 0.37 × 2, 0.36, 0.31, 0.30 and minority 0.35, 0.33 × 2, 0.29, 0.27.", "The band gap is direct, at the zone-boundary point k = (0.5, 0.5, 0). Both edges of the gap belong to the majority spin. The valence bands are as high at the zone-boundary point k = (0, 0.5, 0), to within 0.01 eV. Here k is in the reciprocal axes of the conventional cell."]}, "run_times": {"relaxation_and_ground_state": ["The learned potential PET-OMat, first guess at the structure, which DFT may not use (54 atoms): 23 s on 4 vCPUs (AMD EPYC).", "r²SCAN+U single point, 12 runs (spin-polarised): from 30 s (54 atoms, 12 k-points) to 3.2 min (108 atoms, 6 k-points, light settings) on 4 vCPUs, summing to 21 min.", "r²SCAN+U single point, 15 runs (spin-polarised): from 12 s (54 atoms, 12 k-points, light settings) to 2.1 min (54 atoms, 64 k-points) on 16 vCPUs, summing to 9.2 min.", "r²SCAN+U single point (108 atoms, 9 k-points, spin-polarised, light settings): 4 s on one H100 GPU.", "r²SCAN+U relaxation, 2 runs (54 atoms, 12 k-points, spin-polarised): 78 s (7 steps) and 2.5 min (9 steps) on 4 vCPUs.", "r²SCAN+U single point with band energies, 2 runs (54 atoms, 64 k-points, spin-polarised): 91 s (bands at 38 k-points) and 1.8 min (bands at 40 k-points) on 16 vCPUs (AMD EPYC).", "Together these used 5.0 vCPU-hours and 4 s of an H100."]}}